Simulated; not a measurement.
{"formula": "NbO2", "space_group": "I4_1/a", "property": "quasiparticle band gap", "method": {"name": "G₀W₀ from r²SCAN, without phonons or spin–orbit coupling, but for the values that name the coupling", "program": "dft", "known_error": "In our tests on 47 oxides of early transition metals, G₀W₀ from r²SCAN was nearly always too wide: by 0.3 eV on average against ten band gaps, and by 1.2 against 37 edges of absorption. With Ti, V or Cr that is probably partly because our basis is incomplete."}, "notes": ["For the gap with spin–orbit coupling, each band edge is moved as the coupling moves it in r²SCAN.", "The DFT code gives the quasiparticle levels, and our own scripts extrapolate them in plane waves and k-points and interpolate them onto a denser mesh of k-points.", "Coordinates of k are in the reciprocal axes of the conventional cell."], "caution": "Some of these results are doubtful; see the notes after them.", "structure": {"origin_choice": 2, "cell": {"a": 13.728, "c": 5.99}, "sites": [["Nb", "16f", 0.1139, 0.1244, 0.4736], ["Nb", "16f", 0.1251, 0.3845, 0.2206], ["O", "16f", 0.0127, 0.3742, 0.9897], ["O", "16f", 0.0259, 0.3757, 0.5032], ["O", "16f", 0.1251, 0.0129, 0.2572], ["O", "16f", 0.125, 0.0238, 0.7486]], "relaxed_in": "r²SCAN", "starting_structure": "a measured one from the Crystallography Open Database"}, "values": {"band_gap_eV": 1.27, "gap_type": "indirect", "valence_top_at": "near k = (0, 0, 0.56)", "conduction_bottom_at": "zone-boundary point k = (1, 0, 0)", "least_direct_gap_eV": 1.39, "least_direct_gap_at": "Γ", "numerical_error_eV": 0.05, "quasiparticle_weight_at_valence_top": 0.69, "quasiparticle_weight_at_conduction_bottom": 0.72, "gap_between_the_same_states_in_r²SCAN_eV": 0.78, "gap_between_the_same_states_with_bare_exchange_eV": 6.6, "band_gap_with_spin_orbit_eV": 1.26, "least_direct_gap_with_spin_orbit_eV": 1.39}, "measured": ["The measured band gap is 0.85 eV, an indirect gap, at 4 K, by optical absorption, on a film, taken here to be of the form with space group I4_1/a (Stoever et al., Applied Physics Letters, 2020).", "A measured gap includes the effects of vibrations and of spin–orbit coupling, which usually narrow it, and an optical one is lower again by the exciton's binding. Where the gap is indirect, a value that isn't said to be direct or indirect may be the lowest direct gap.", "Measured: band gap 0.88 eV."], "ground_state": {"method": "r²SCAN", "program": "dft", "energy_above_hull_meV_per_atom": 0, "band_gap_eV": 0.71, "magnetic_order": "none"}, "notes_on_the_results": {"notes": ["In r²SCAN the conduction-band bottom is at Γ, where G₀W₀'s band is too near its own bottom to tell which is lower.", "In r²SCAN, G₀W₀'s two edge states lie 0.07 eV farther apart than r²SCAN's own band edges.", "On 24 k-points, with the screening and the empty bands cut off at 100 eV, G₀W₀'s gap is an unconverged 1.18 eV. Extrapolating the mesh, from 5 and 24 points, changes that by 0.00 eV. Extrapolating the basis, by runs with harder PAW files and cutoffs of up to 260 eV on a coarser mesh, and by a remainder that is fitted to higher cutoffs in small cells, changes it by +0.09 eV. The numerical error is about ±0.05 eV, mostly from the basis.", "Spin–orbit coupling changes r²SCAN's gap by under 0.02 eV."]}, "run_times": {"this_property": ["G₀W₀@r²SCAN quasiparticle energies with their ground state, 3 runs (48 atoms): from 65 s (1 k-point, 1,579 bands, 105 eV screening cutoff) to 6.5 min (1 k-point, 2,917 bands, 165 eV screening cutoff) on 16 vCPUs (AMD EPYC), summing to 12 min.", "G₀W₀@r²SCAN quasiparticle energies with their ground state, 2 runs (48 atoms): 13 min (1 k-point, 5,573 bands, 260 eV screening cutoff) and 35 min (24 k-points, 1,482 bands, 100 eV screening cutoff) on 60 vCPUs (Intel Xeon).", "G₀W₀@r²SCAN quasiparticle energies with their ground state (48 atoms, 1 k-point, 1,482 bands, 100 eV screening cutoff): 9.2 min on 4 vCPUs (Intel Xeon).", "r²SCAN single point with band energies, 2 runs (48 atoms, 48 k-points): 14 s (bands at 2 k-points) and 28 s (bands at 6 k-points) on 16 vCPUs (AMD EPYC).", "r²SCAN+SOC single point with band energies (48 atoms, 24 k-points, with a search for the band edges): 29 min on 16 vCPUs (AMD EPYC).", "Together these used 60 vCPU-hours."]}}